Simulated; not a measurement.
{"material": "Fm-3m HoAs(100) on I4/mcm CuAl₂(110)", "family": "joints between two conductors", "design": {"substrate": "CuAl2", "film": "HoAs", "fit": 1}, "method": "One abrupt interface between two stoichiometric slabs in vacuum, at 0 K, with the film strained to the substrate. Indices are on the axes of each space group's standard setting. Each crystal was relaxed beforehand in r²SCAN+rVV10 in VASP. The learned potential PET-MAD ranked its faces and endings, and with D3 chose the arrangement, and but for magnetic metals and some other magnets set the film's thinning and inner displacements and each slab's far face, which DFT holds as they are. r²SCAN+rVV10 in our DFT code (PAW, 480 eV, dipole correction) relaxed up to 6 Å on each side of the interface, and the same atoms of each slab alone, for up to three pairs of endings. The values are those of the pair with the highest work of separation less the cost of its two cuts, which is the potential's less what the bare slabs gain in DFT.", "check_against_measurements": {"summary": "The works were compared with published values for 30 pairs. The 6 pairs of solid elements, whose values rest on estimated surface energies, were 0.27 J/m² off (root mean square), but the 24 of a metal on a carbide, nitride or boride, mostly measured as liquid drops and then raised by 28% (the median by which the solid metals' calculated surface energies exceed their liquids' measured surface tensions), were 1.3 J/m² too high on average, and their differences hardly beat predicting none (1.15 against 1.26 J/m²). The work functions of 41 faces, nearly all of elements, were 0.31 eV off, and 0.11 eV too low on average. Works between other compounds, and the distance, are unchecked. About a fifth of the library was added after this comparison: most of its magnets, ordered alloys and semimetals, every crystal of over 24 atoms, and those with Pr, Nd or a noble gas.", "properties": {"work of separation": {"bar": "missed, with an error in a change of 1.18 J/m², against a bar of 0.45 and 1.44 for predicting no change", "least_change_taken_as_resolved": "1.45 J/m²"}, "contact potential": {"bar": "missed, with an error in a change of 0.41 eV, against a bar of 0.30 and 0.82 for predicting no change", "least_change_taken_as_resolved": "0.45 eV"}}}, "known_limit": "Where our DFT code holds a lanthanide's 4f shell in the core, it uses pslibrary's PAW files with an added f projector. That projector was set by agreement with VASP, so a repeat in VASP isn't wholly independent.", "warnings": ["The 4f electrons of Ho are held in the core, as for a trivalent atom, by pslibrary's PAW files with an added f projector that was set by agreement with VASP.", "Nothing tests how far the two crystals would react in time, or whether this interface could be grown. Other faces, endings or oxygen contents can give very different values."], "caution": "Some of these results are doubtful; see the notes after them.", "substrate": {"formula": "CuAl2", "space_group": "I4/mcm", "lattice_lengths_A": [5.99, 5.99, 4.791], "face": "(110)", "cells_in_the_ending": 1, "outer_planes_before_relaxing": "Al, Cu₂ at 0.8 Å, Al at 1.5 Å, Al₂ at 2.9 Å", "on_the_relaxed_bare_face": "each element's outermost atom lies at a depth of 0.0 Å for Al and 0.5 Å for Cu", "bare_work_function_eV": 4.44}, "film": {"formula": "HoAs", "space_group": "Fm-3m", "lattice_lengths_A": [5.763, 5.763, 5.763], "face": "(100)", "cells_in_the_ending": 1, "outer_planes_before_relaxing": "HoAs, HoAs at 2.9 Å", "on_the_relaxed_bare_face": "each element's outermost atom lies at a depth of 0.0 Å for As and 0.2 Å for Ho", "note": "The lattice lengths are the unstrained crystal's, and the bare levels the strained film's.", "bare_work_function_eV": 4.03}, "fit": "6 cells of HoAs(100) on 5 of CuAl₂(110), with [01-1] along [1-13], in 101.5 Å² and 138 atoms; the film is strained by +2.6% and −0.8% in the plane and +0.0% along its normal", "values": {"work_of_separation_J_per_m2": 1.49, "shortest_distance_across_A": 2.42, "contact_potential_eV": -0.41}, "standard_errors": {}, "definitions": {"work_of_separation_J_per_m2": "The energy to part the interface into two relaxed slabs, with the film still strained.", "shortest_distance_across_A": "The shortest distance between an atom of the substrate and one of the film.", "contact_potential_eV": "The film's work function less the substrate's, on the bare faces that join."}, "search": ["the learned potential PET-MAD, with D3's dispersion, relaxed 32 placings of 2 pairs of endings, and has a work of separation of 1.61 J/m² for this one", "CuAl₂ ends, before relaxing and in one cell of its face, in Al, Cu₂ at 0.8 Å, Al at 1.5 Å, Al₂ at 2.9 Å", "HoAs ends, before relaxing and in one cell of its face, in HoAs, HoAs at 2.9 Å", "the potential has no spin, and was given Y in place of Ho"], "other_endings": ["in the same DFT with CuAl₂ ending in Al₂, Al at 1.3 Å, Cu₂ at 2.1 Å, Al at 2.9 Å, which ranks 0.32 J/m² behind: contact potential −0.48 eV and work of separation 1.20 J/m², with a bare work function of 4.50 eV for CuAl₂ and As–Al nearest across (its joined cell's furthest atom, of Al, moved 0.33 Å)"], "bonding": "shortest distance across 2.42 Å (As–Al, the film's atom first); contacts within 1.17 times their covalent radii and 0.7 Å of both atoms' shortest: As–Al 3.9 per nm² at 2.42–2.55 Å, As–Cu 3.9 per nm² at 2.49–2.81 Å, Ho–Cu 11.8 per nm² at 2.90–3.48 Å, Ho–Al 6.9 per nm² at 3.16–3.31 Å", "structure": {"cell_A": [[7.187, 4.236, 0.0], [-9.582, 8.471, 0.0], [0.0, 0.0, 35.84]], "symbols": "Al Al Al Cu Cu Al Al Al Al Cu Cu Al Al Al Al Cu Cu Al Al Al Al Cu Cu Al Al Al Al Cu Cu Al Al Al Al Cu Cu Al Al Al Al Cu Cu Al Al Al Al Cu Cu Al Al Al Al Cu Cu Al Al Al Al Cu Cu Al Al Al Al Cu Cu Al Al Al Al Cu Cu Al Al Al Al Cu Cu Al Al Al Al Cu Cu Al Al Al Al Cu Cu Al Ho As Ho As Ho As Ho As Ho As Ho As Ho As Ho As Ho As Ho As Ho As Ho As Ho As Ho As Ho As Ho As Ho As Ho As Ho As Ho As Ho As Ho As Ho As Ho As", "substrate_atoms": 90, "positions_from_the_learned_potential_A": [[-7.19, 7.73, 6.91], [-0.01, 9.22, 6.91], [-2.4, 10.59, 8.16], [-5.99, 8.48, 9.05], [-8.39, 8.48, 9.04], [-7.19, 6.36, 9.75], [-2.4, 11.94, 11.14], [-2.4, 9.25, 11.14], [-0.0, 10.59, 12.47], [-8.38, 8.47, 13.24], [-5.99, 8.47, 13.25], [-2.4, 10.59, 13.96], [-7.21, 7.74, 15.37], [0.0, 9.25, 15.3], [-2.39, 10.58, 16.61], [-1.19, 8.46, 17.29], [-3.56, 8.43, 17.61], [-0.05, 10.58, 17.83], [2.39, 7.73, 6.91], [2.39, 4.98, 6.91], [-0.0, 6.36, 8.16], [-3.6, 4.24, 9.05], [1.19, 8.48, 9.04], [2.39, 6.36, 9.75], [-0.0, 7.7, 11.14], [-0.0, 5.02, 11.14], [2.4, 6.35, 12.47], [1.2, 8.47, 13.27], [-3.6, 4.24, 13.23], [-0.01, 6.35, 14.02], [2.37, 7.73, 15.38], [2.43, 4.99, 15.37], [0.01, 6.35, 16.71], [1.21, 4.22, 17.42], [-1.19, 4.24, 17.41], [2.41, 6.35, 17.89], [-2.4, 7.73, 6.91], [-2.4, 4.98, 6.91], [-4.8, 6.36, 8.16], [-1.2, 8.48, 9.05], [-3.6, 8.48, 9.04], [-2.4, 6.36, 9.75], [-4.79, 7.7, 11.14], [-4.79, 5.02, 11.14], [-2.4, 6.35, 12.47], [-3.6, 8.47, 13.24], [-1.2, 8.47, 13.2], [-4.79, 6.35, 14.05], [-2.4, 7.7, 15.31], [-2.4, 4.99, 15.32], [-4.75, 6.35, 16.75], [-3.59, 4.23, 17.42], [1.19, 8.5, 17.74], [-2.32, 6.33, 18.03], [4.79, 3.5, 6.91], [-4.8, 9.22, 6.91], [2.39, 2.12, 8.16], [5.98, 4.24, 9.05], [3.59, 4.24, 9.04], [-4.8, 10.59, 9.75], [2.39, 3.47, 11.14], [-7.19, 9.25, 11.14], [-4.79, 10.59, 12.47], [3.59, 4.24, 13.26], [5.99, 4.24, 13.2], [2.39, 2.12, 14.05], [4.79, 3.46, 15.3], [-4.77, 9.2, 15.37], [2.38, 2.1, 16.74], [-5.98, 8.46, 17.42], [-8.4, 8.5, 17.64], [-4.73, 10.58, 17.83], [-0.0, 3.5, 6.91], [-0.01, 0.75, 6.91], [4.79, 6.36, 8.16], [1.19, 4.24, 9.05], [-1.2, 4.24, 9.04], [-0.01, 2.12, 9.75], [-2.4, 3.47, 11.14], [4.79, 5.02, 11.14], [-0.0, 2.12, 12.47], [-1.2, 4.24, 13.22], [1.2, 4.24, 13.24], [-2.39, 2.13, 14.0], [0.01, 3.48, 15.32], [0.01, 0.78, 15.3], [-2.39, 2.12, 16.68], [6.0, 4.23, 17.28], [3.62, 4.19, 17.7], [-0.06, 2.13, 18.01], [-0.22, 2.5, 28.79], [6.17, 3.91, 28.93], [6.17, 3.91, 26.0], [-0.22, 2.5, 25.97], [-0.2, 2.49, 23.17], [6.17, 3.9, 23.07], [6.14, 3.95, 20.19], [-0.22, 2.48, 20.42], [3.38, 4.62, 28.79], [2.58, 1.8, 28.93], [2.58, 1.79, 26.0], [3.38, 4.62, 25.97], [3.37, 4.62, 23.07], [2.59, 1.8, 23.01], [2.55, 1.88, 20.02], [3.34, 4.72, 20.16], [-2.21, 6.03, 28.79], [-3.01, 3.21, 28.93], [-3.01, 3.21, 26.0], [-2.21, 6.03, 25.97], [-2.22, 6.05, 23.18], [-3.01, 3.21, 23.1], [-2.94, 3.26, 20.24], [-2.21, 6.05, 20.45], [1.38, 8.15, 28.79], [0.58, 5.33, 28.93], [0.58, 5.32, 26.0], [1.38, 8.15, 25.97], [1.39, 8.16, 23.08], [0.58, 5.33, 23.1], [0.49, 5.28, 20.23], [1.41, 8.06, 20.2], [-4.21, 9.56, 28.79], [-5.01, 6.74, 28.93], [-5.01, 6.74, 26.0], [-4.21, 9.56, 25.97], [-4.22, 9.56, 23.06], [-5.02, 6.74, 23.02], [-4.98, 6.65, 20.04], [-4.2, 9.52, 20.09], [-7.8, 7.44, 28.79], [-1.41, 8.85, 28.93], [-1.41, 8.85, 26.0], [-7.8, 7.44, 25.97], [-7.79, 7.45, 23.05], [-1.41, 8.88, 23.08], [-1.39, 8.81, 20.2], [-7.81, 7.47, 20.07]], "relaxed_positions_A": [[-7.19, 7.73, 6.91], [-0.01, 9.22, 6.91], [-2.4, 10.59, 8.16], [-5.99, 8.48, 9.05], [-8.39, 8.48, 9.04], [-7.19, 6.36, 9.75], [-2.4, 11.94, 11.14], [-2.4, 9.25, 11.14], [0.0, 10.59, 12.47], [-8.38, 8.48, 13.28], [-5.99, 8.47, 13.28], [-2.4, 10.59, 14.0], [-7.22, 7.75, 15.43], [-0.02, 9.23, 15.36], [-2.39, 10.59, 16.67], [-1.21, 8.47, 17.38], [-3.57, 8.43, 17.69], [-0.06, 10.59, 17.92], [2.39, 7.73, 6.91], [2.39, 4.98, 6.91], [-0.0, 6.36, 8.16], [-3.6, 4.24, 9.05], [1.19, 8.48, 9.04], [2.39, 6.36, 9.75], [-0.0, 7.7, 11.14], [-0.0, 5.02, 11.14], [2.4, 6.35, 12.47], [1.2, 8.47, 13.3], [-3.6, 4.23, 13.26], [-0.01, 6.35, 14.04], [2.38, 7.74, 15.43], [2.42, 4.97, 15.43], [0.01, 6.36, 16.76], [1.19, 4.25, 17.47], [-1.2, 4.24, 17.44], [2.41, 6.35, 17.99], [-2.4, 7.73, 6.91], [-2.4, 4.98, 6.91], [-4.8, 6.36, 8.16], [-1.2, 8.48, 9.05], [-3.6, 8.48, 9.04], [-2.4, 6.36, 9.75], [-4.79, 7.7, 11.14], [-4.79, 5.02, 11.14], [-2.4, 6.35, 12.47], [-3.6, 8.47, 13.27], [-1.2, 8.47, 13.22], [-4.78, 6.35, 14.09], [-2.38, 7.7, 15.35], [-2.4, 4.99, 15.35], [-4.77, 6.35, 16.83], [-3.58, 4.21, 17.47], [1.19, 8.51, 17.79], [-2.34, 6.33, 18.09], [4.79, 3.5, 6.91], [-4.8, 9.22, 6.91], [2.39, 2.12, 8.16], [5.98, 4.24, 9.05], [3.59, 4.24, 9.04], [-4.8, 10.59, 9.75], [2.39, 3.47, 11.14], [-7.19, 9.25, 11.14], [-4.79, 10.59, 12.47], [3.59, 4.23, 13.3], [5.99, 4.23, 13.21], [2.39, 2.12, 14.09], [4.82, 3.48, 15.36], [-4.76, 9.19, 15.42], [2.37, 2.11, 16.83], [-5.99, 8.47, 17.48], [-8.4, 8.51, 17.71], [-4.72, 10.59, 17.93], [-0.0, 3.5, 6.91], [-0.01, 0.75, 6.91], [4.79, 6.36, 8.16], [1.19, 4.24, 9.05], [-1.2, 4.24, 9.04], [-0.01, 2.12, 9.75], [-2.4, 3.47, 11.14], [4.79, 5.02, 11.14], [0.0, 2.12, 12.47], [-1.2, 4.24, 13.23], [1.2, 4.25, 13.26], [-2.39, 2.12, 14.03], [0.0, 3.48, 15.36], [-0.01, 0.77, 15.35], [-2.39, 2.11, 16.74], [6.0, 4.24, 17.37], [3.62, 4.18, 17.76], [-0.06, 2.14, 18.08], [-0.22, 2.51, 28.79], [6.17, 3.92, 28.93], [6.17, 3.92, 26.0], [-0.22, 2.5, 25.97], [-0.2, 2.5, 23.2], [6.17, 3.9, 23.11], [6.15, 3.96, 20.25], [-0.23, 2.49, 20.47], [3.37, 4.63, 28.79], [2.58, 1.8, 28.93], [2.58, 1.8, 26.0], [3.37, 4.62, 25.97], [3.37, 4.62, 23.11], [2.59, 1.8, 23.06], [2.55, 1.85, 20.09], [3.34, 4.71, 20.2], [-2.22, 6.04, 28.79], [-3.01, 3.21, 28.93], [-3.01, 3.21, 26.0], [-2.22, 6.03, 25.97], [-2.23, 6.04, 23.2], [-3.02, 3.21, 23.13], [-2.95, 3.27, 20.29], [-2.21, 6.05, 20.49], [1.38, 8.15, 28.79], [0.58, 5.33, 28.93], [0.58, 5.33, 26.0], [1.38, 8.15, 25.97], [1.38, 8.16, 23.11], [0.58, 5.33, 23.13], [0.5, 5.29, 20.28], [1.4, 8.08, 20.23], [-4.21, 9.57, 28.79], [-5.01, 6.74, 28.93], [-5.01, 6.74, 26.0], [-4.21, 9.56, 25.97], [-4.23, 9.56, 23.1], [-5.02, 6.75, 23.07], [-4.98, 6.68, 20.11], [-4.2, 9.55, 20.18], [-7.81, 7.45, 28.79], [-1.42, 8.86, 28.93], [-1.42, 8.86, 26.0], [-7.81, 7.45, 25.97], [-7.79, 7.45, 23.1], [-1.41, 8.87, 23.11], [-1.4, 8.81, 20.26], [-7.81, 7.45, 20.16]], "largest_force_eV_per_A": 0.016}, "notes_on_the_results": {"warnings": ["HoAs has few states at its Fermi level, which its faces, strain or doping can therefore move, and it's calculated without spin–orbit coupling."]}, "run_times": ["structure search with the learned potential PET-MAD and D3 (138 atoms): 142 s on 16 vCPUs (Intel Xeon).", "r²SCAN+rVV10 relaxation of a slab in our DFT code, 5 runs (48 to 138 atoms): 40 to 272 s each on 16 vCPUs (AMD EPYC, Intel Xeon).", "r²SCAN+rVV10 single point of a slab in our DFT code, 2 runs (138 atoms): 470 to 565 s each on 60 vCPUs (Intel Xeon).", "r²SCAN+rVV10 single point of a slab in our DFT code, 3 runs (48 to 90 atoms): 185 to 247 s each on 16 vCPUs (AMD EPYC, Intel Xeon)."]}